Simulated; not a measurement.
{"formula": "KAuUTe3", "space_group": "Cmcm", "property": "effective masses", "method": {"name": "r²SCAN+rVV10 without spin–orbit coupling or phonons, as the bare bands' conductivity masses, averaged over each edge's carriers at 300 K", "program": "The DFT code and BoltzTraP2 26.3.1", "known_error": "We have no test on magnets or on bands as narrow as its holes', whose masses depend strongly on the functional, and whose real carriers often hop as small polarons."}, "notes": ["A carrier's mass is the harmonic mean over directions.", "The distance to the next band is the least at one k-point, among the states within 0.1 eV of the edge.", "The moments are held in their order, which a real crystal may have lost at 300 K. Another order, even of nearly the same energy, can halve or double a heavy mass.", "Values are capped at 50 mₑ. A heavier mass is only rough, and the interpolation's noise can make it far too light.", "In reality an actinide's 5f bands are much changed by spin–orbit coupling and by correlation, which are left out, so the figures for any edge that is made of them are only a rough guide.", "The remaining notes are on the crystal's structure and ground state.", "A partly filled 5f shell has several states in r²SCAN, and a calculation can end in one that is up to 0.1 eV per atom above the lowest, with another gap and another ranking of the magnetic orders.", "The ground state's moments on uranium are the spins alone, without the orbital moments that spin–orbit coupling brings. The real moments on uranium, and their order, may be quite different, or they may vanish.", "With moments on an open 5f shell, the gap in r²SCAN+rVV10 was typically one to two thirds of HSE06's in our tests, both without spin–orbit coupling, which may narrow them.", "With spin–orbit coupling a gap in r²SCAN+rVV10 is usually too narrow, so it needn't be nearer the real one than the gap without.", "r²SCAN+rVV10 can choose the wrong magnetic order, or give one to a crystal that really has none."], "caution": "Some of these results are doubtful; see the notes after them.", "structure": {"cell": {"a": 4.361, "b": 15.515, "c": 11.35}, "sites": [["K", "4c", 0, 0.2436, 0.25], ["Au", "4c", 0, 0.5359, 0.25], ["U", "4a", 0, 0, 0], ["Te", "4c", 0, 0.9237, 0.25], ["Te", "8f", 0, 0.3635, 0.5523]], "relaxed_in": "r²SCAN+rVV10", "starting_structure": "a calculated one from the Open Quantum Materials Database"}, "values": {"electron_mass_mₑ": 2.3, "electron_masses_by_direction_mₑ": {"along c": 1.4, "along a": 1.8, "along b": 17}, "electron_density_of_states_mass_mₑ": 2.9, "effective_density_of_conduction_states_at_300_K_per_cm3": 1.3e+20, "distance_to_the_next_conduction_band_of_its_spin_eV": 0.15, "hole_mass_mₑ": 4.3, "hole_masses_by_direction_mₑ": {"along c": 2.0, "along a": 5.2, "along b": "over 50"}, "hole_density_of_states_mass_mₑ": 8.2, "effective_density_of_valence_states_at_300_K_per_cm3": 5.9e+20, "distance_to_the_next_valence_band_of_its_spin_eV": 0.0}, "ground_state": {"method": "r²SCAN+rVV10", "program": "dft", "energy_above_hull_meV_per_atom": 0, "magnetic_order": "antiferromagnetic"}, "notes_on_the_results": {"notes": ["Holes: 1.99 mₑ along c, 5.23 along a and 81 along b, with a harmonic mean of 4.25. Their density-of-states mass, with all bands and valleys, is 8.20 mₑ. At the edge's own wavevector, the next band of its spin lies 0.01 eV lower. Among the states within 0.1 eV of the edge, that vertical distance falls to zero.", "The gap of these bands, 0.58 eV, is well under HSE06's, 1.25, so their edges may be other states than the real ones, or have other shapes.", "The magnetic cell is twice as large as the crystal's primitive cell. That folds the bands, so the next band can be the same one, brought from another wavevector.", "A check of the slopes at some points suggests that the interpolation makes the holes about 9% too heavy.", "The remaining notes are on the crystal's structure and ground state.", "The ground state's band edges weren't searched for again with spin–orbit coupling, so its gap with that may be too wide."]}, "run_times": {"this_property": ["r²SCAN+rVV10 single point with band energies, 7 runs (24 atoms, 72 k-points, spin-polarised): from 2.1 min (bands at 26 k-points) to 13 min (bands at 320 k-points) on 16 vCPUs (Intel Xeon), summing to 48 min.", "BoltzTraP2, band interpolation and Boltzmann transport (24 atoms, 24 bands, 612 irreducible k-points): 18 s on 4 vCPUs (AMD EPYC).", "Together these used 13 vCPU-hours."]}}